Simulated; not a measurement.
{"material": "Immm V₃B₄(001) on Pnma NiSi(111)", "family": "joints between two conductors", "design": {"substrate": "NiSi", "film": "V3B4", "fit": 1}, "method": "One abrupt interface between two stoichiometric slabs in vacuum, at 0 K, with the film strained to the substrate. Indices are on the axes of each space group's standard setting. Each crystal was relaxed beforehand in r²SCAN+rVV10 in VASP. The learned potential PET-MAD ranked its faces and endings, and with D3 chose the arrangement, and but for magnetic metals and some other magnets set the film's thinning and inner displacements and each slab's far face, which DFT holds as they are. r²SCAN+rVV10 in our DFT code (PAW, 480 eV, dipole correction) relaxed up to 6 Å on each side of the interface, and the same atoms of each slab alone, for up to three pairs of endings. The values are those of the pair with the highest work of separation less the cost of its two cuts, which is the potential's less what the bare slabs gain in DFT.", "check_against_measurements": {"summary": "The works were compared with published values for 30 pairs. The 6 pairs of solid elements, whose values rest on estimated surface energies, were 0.27 J/m² off (root mean square), but the 24 of a metal on a carbide, nitride or boride, mostly measured as liquid drops and then raised by 28% (the median by which the solid metals' calculated surface energies exceed their liquids' measured surface tensions), were 1.3 J/m² too high on average, and their differences hardly beat predicting none (1.15 against 1.26 J/m²). The work functions of 41 faces, nearly all of elements, were 0.31 eV off, and 0.11 eV too low on average. Works between other compounds, and the distance, are unchecked. About a fifth of the library was added after this comparison: most of its magnets, ordered alloys and semimetals, every crystal of over 24 atoms, and those with Pr, Nd or a noble gas.", "properties": {"work of separation": {"bar": "missed, with an error in a change of 1.18 J/m², against a bar of 0.45 and 1.44 for predicting no change", "least_change_taken_as_resolved": "1.45 J/m²"}, "contact potential": {"bar": "missed, with an error in a change of 0.41 eV, against a bar of 0.30 and 0.82 for predicting no change", "least_change_taken_as_resolved": "0.45 eV"}}}, "warnings": ["Nothing tests how far the two crystals would react in time, or whether this interface could be grown. Other faces, endings or oxygen contents can give very different values."], "caution": "Some of these results are doubtful; see the notes after them.", "substrate": {"formula": "NiSi", "space_group": "Pnma", "lattice_lengths_A": [5.109, 3.329, 5.567], "face": "(111)", "cells_in_the_ending": 1, "outer_planes_before_relaxing": "Ni₂, NiSi at 1.1 Å, NiSi₂ at 1.4 Å, Si at 1.8 Å", "on_the_relaxed_bare_face": "each element's outermost atom lies at a depth of 0.0 Å for Ni and 0.7 Å for Si", "bare_work_function_eV": 4.52}, "film": {"formula": "V3B4", "space_group": "Immm", "lattice_lengths_A": [2.967, 3.022, 13.148], "face": "(001)", "cells_in_the_ending": 1, "outer_planes_before_relaxing": "V, B at 0.7 Å, B at 1.6 Å, V at 2.5 Å", "on_the_relaxed_bare_face": "each element's outermost atom lies at a depth of 0.0 Å for V and 0.6 Å for B", "note": "The lattice lengths are the unstrained crystal's, and the bare levels the strained film's.", "bare_work_function_eV": 4.26}, "fit": "9 cells of V₃B₄(001) on 2 of NiSi(111), with [210] along [01-1], in 75.9 Å² and 206 atoms; the film is strained by −1.7% and −4.3% in the plane and +1.2% along its normal", "values": {"work_of_separation_J_per_m2": 4.54, "shortest_distance_across_A": 2.08, "contact_potential_eV": -0.26}, "standard_errors": {"work_of_separation_J_per_m2": 0.07, "contact_potential_eV": 0.13, "shortest_distance_across_A": 0.03}, "definitions": {"work_of_separation_J_per_m2": "The energy to part the interface into two relaxed slabs, with the film still strained.", "shortest_distance_across_A": "The shortest distance between an atom of the substrate and one of the film.", "contact_potential_eV": "The film's work function less the substrate's, on the bare faces that join.", "standard_errors": "Rough allowances for tied endings, a field in a slab, charge in r²SCAN's bands or a semimetal's gap on the k-mesh. They aren't statistical, and leave out the method's own error."}, "search": ["the learned potential PET-MAD, with D3's dispersion, relaxed 30 placings of 3 pairs of endings, and has a work of separation of 5.02 J/m² for this one", "NiSi ends, before relaxing and in one cell of its face, in Ni₂, NiSi at 1.1 Å, NiSi₂ at 1.4 Å, Si at 1.8 Å", "V₃B₄ ends, before relaxing and in one cell of its face, in V, B at 0.7 Å, B at 1.6 Å, V at 2.5 Å"], "other_endings": ["in the same DFT with NiSi ending in Ni, NiSi at 0.8 Å, NiSi₂ at 1.2 Å, Si at 1.5 Å (the cut goes through a plane of Ni₂, and leaves it partly filled, with Ni), which ranks 0.02 J/m² behind: contact potential −0.51 eV and work of separation 4.41 J/m², with a bare work function of 4.77 eV for NiSi and B–Si nearest across (its joined cell's furthest atom, of Ni, moved 2.02 Å; less sure, for a rearranged joined cell)", "in the same DFT with NiSi ending in NiSi, NiSi₂ at 0.4 Å, Si at 0.8 Å, Ni₂ at 1.6 Å, which ranks 0.37 J/m² behind: contact potential −0.58 eV and work of separation 4.16 J/m², with a bare work function of 4.84 eV for NiSi and B–Si nearest across (its joined cell's furthest atom, of Si, moved 0.77 Å)", "another pair of endings ties with the first, in this ranking or in the potential's alone, so its values could have come first"], "bonding": "shortest distance across 2.08 Å (B–Ni, the film's atom first); contacts within 1.17 times their covalent radii and 0.7 Å of both atoms' shortest: B–Ni 4.0 per nm² at 2.08–2.28 Å, B–Si 1.3 per nm² at 2.23 Å, V–Ni 30.3 per nm² at 2.27–3.03 Å, V–Si 22.4 per nm² at 2.48–3.08 Å", "structure": {"cell_A": [[-1.817, 6.226, 0.0], [-10.378, -6.226, 0.0], [0.0, 0.0, 38.4]], "symbols": "Si Ni Si Si Ni Si Ni Ni Si Ni Si Si Ni Si Ni Ni Si Ni Si Si Ni Si Ni Ni Si Ni Si Si Ni Si Ni Ni Si Ni Si Si Ni Si Ni Ni Si Ni Si Si Ni Si Ni Ni Si Ni Si Si Ni Si Ni Ni Si Ni Si Si Ni Si Ni Ni Si Ni Si Si Ni Si Ni Ni Si Ni Si Si Ni Si Ni Ni V B B V B B V V B B V B B V V B B V B B V V B B V B B V V B B V B B V V B B V B B V V B B V B B V V B B V B B V V B B V B B V V B B V B B V V B B V B B V V B B V B B V V B B V B B V V B B V B B V V B B V B B V V B B V B B V V B B V B B V V B B V B B V", "substrate_atoms": 80, "positions_from_the_learned_potential_A": [[-3.02, 2.71, 7.16], [-1.38, 1.14, 7.35], [-2.98, -0.51, 7.33], [-5.32, 0.24, 7.34], [-2.57, 4.87, 7.6], [-5.01, -2.79, 7.73], [-4.67, 3.71, 8.47], [-3.71, 1.23, 8.79], [-1.45, 1.58, 9.53], [-5.86, 0.02, 9.7], [-2.97, 4.47, 9.85], [-3.6, -0.77, 9.88], [-5.0, -2.51, 10.1], [-5.11, 2.19, 10.24], [-2.88, 2.49, 11.02], [-1.91, 0.01, 11.25], [-5.76, 0.31, 11.98], [-4.05, -1.22, 12.19], [-1.18, 3.25, 12.33], [-3.62, 4.25, 12.39], [-5.03, 2.49, 12.54], [-3.32, 0.96, 12.75], [-1.1, 1.26, 13.42], [-1.92, 5.03, 13.72], [-4.0, -0.91, 14.52], [-4.08, 3.82, 14.64], [-5.51, 2.02, 14.88], [-1.83, 3.02, 14.78], [-3.26, 1.31, 14.96], [-1.5, -0.19, 15.2], [-5.37, 0.08, 16.05], [-4.39, -2.49, 16.21], [-4.01, 4.35, 16.83], [-2.1, 2.79, 17.06], [-3.58, 1.03, 17.19], [-5.79, 0.96, 18.26], [-1.52, 0.15, 17.53], [-1.58, 4.96, 18.1], [-3.9, -1.05, 18.19], [-4.07, 2.91, 18.4], [-7.3, -3.52, 7.16], [-7.48, 1.14, 7.35], [-9.07, -0.51, 7.33], [-11.41, 0.24, 7.34], [-6.85, -1.36, 7.6], [-11.11, -2.79, 7.73], [-8.95, -2.52, 8.47], [-9.81, 1.23, 8.79], [-7.55, 1.58, 9.53], [-11.95, 0.02, 9.7], [-7.25, -1.76, 9.85], [-9.7, -0.77, 9.88], [-11.1, -2.51, 10.1], [-9.39, -4.03, 10.24], [-7.16, -3.74, 11.02], [-8.01, 0.01, 11.25], [-10.04, -5.92, 11.98], [-10.15, -1.22, 12.19], [-5.46, -2.98, 12.33], [-7.9, -1.98, 12.39], [-9.31, -3.74, 12.54], [-9.42, 0.96, 12.75], [-7.18, 1.24, 13.47], [-6.21, -1.24, 13.8], [-9.97, -0.92, 14.43], [-8.28, -2.53, 14.66], [-9.72, -4.31, 14.73], [-6.07, -3.26, 14.92], [-9.3, 1.21, 15.07], [-7.59, -0.37, 15.42], [-11.42, -0.05, 15.99], [-10.47, -2.46, 15.99], [-8.14, -2.89, 16.89], [-7.53, 1.56, 16.94], [-9.59, -0.72, 17.28], [-10.41, -4.54, 17.12], [-7.38, -0.89, 17.77], [-5.8, -2.66, 18.04], [-10.0, -2.85, 18.33], [-8.17, -4.87, 18.03], [-5.85, 1.09, 31.24], [-3.81, 1.09, 30.69], [-4.79, 2.13, 29.72], [-4.87, 0.06, 28.81], [-4.79, 2.13, 27.98], [-3.81, 1.09, 27.03], [-3.89, -0.98, 26.35], [-5.92, -0.98, 24.7], [-3.88, -0.99, 24.04], [-4.86, 0.05, 23.1], [-4.8, 2.12, 22.23], [-4.85, 0.05, 21.38], [-3.87, -1.01, 20.44], [-3.78, 1.01, 19.79], [-7.95, -0.98, 31.24], [-5.92, -0.98, 30.69], [-6.9, 0.06, 29.72], [-6.97, -2.02, 28.81], [-6.9, 0.06, 27.98], [-5.92, -0.98, 27.03], [-5.99, -3.06, 26.35], [-8.02, -3.06, 24.7], [-5.99, -3.06, 24.03], [-6.98, -2.02, 23.09], [-6.9, 0.06, 22.23], [-6.98, -2.0, 21.37], [-6.01, -3.06, 20.46], [-5.9, -0.98, 19.84], [-10.06, -3.06, 31.24], [-8.02, -3.06, 30.69], [-9.0, -2.02, 29.72], [-9.07, -4.1, 28.81], [-9.0, -2.02, 27.98], [-8.02, -3.06, 27.03], [-9.91, 1.09, 26.35], [-10.13, -5.13, 24.7], [-9.91, 1.1, 24.01], [-9.07, -4.09, 23.06], [-9.0, -2.0, 22.2], [-9.07, -4.07, 21.31], [-9.9, 1.16, 20.35], [-7.98, -2.96, 19.7], [-1.78, 1.09, 31.24], [-10.13, -5.14, 30.69], [-0.73, 2.13, 29.72], [-0.8, 0.06, 28.81], [-0.73, 2.13, 27.98], [-10.13, -5.13, 27.03], [-1.64, 5.24, 26.35], [-1.85, -0.98, 24.7], [-1.63, 5.24, 24.02], [-0.79, 0.05, 23.08], [-0.72, 2.13, 22.21], [-0.79, 0.03, 21.34], [-1.64, 5.23, 20.41], [-10.16, -5.15, 19.69], [-3.89, -0.98, 31.24], [-1.85, -0.98, 30.69], [-2.83, 0.06, 29.72], [-4.72, 4.21, 28.81], [-2.83, 0.06, 27.98], [-1.85, -0.98, 27.03], [-3.74, 3.17, 26.35], [-5.77, 3.17, 24.7], [-3.74, 3.17, 24.03], [-4.72, 4.2, 23.09], [-2.82, 0.04, 22.24], [-4.72, 4.19, 21.37], [-3.75, 3.13, 20.45], [-1.85, -1.04, 19.75], [-5.99, -3.06, 31.24], [-5.77, 3.17, 30.69], [-4.94, -2.02, 29.72], [-6.83, 2.13, 28.81], [-4.94, -2.02, 27.98], [-5.77, 3.17, 27.03], [-5.85, 1.09, 26.35], [-7.88, 1.09, 24.7], [-5.85, 1.09, 24.03], [-6.83, 2.13, 23.09], [-4.94, -2.03, 22.24], [-6.85, 2.12, 21.36], [-5.85, 1.09, 20.47], [-5.82, 3.15, 19.83], [-9.91, 1.09, 31.24], [-7.88, 1.09, 30.69], [-7.04, -4.1, 29.72], [-8.93, 0.06, 28.81], [-7.04, -4.1, 27.98], [-7.88, 1.09, 27.03], [-7.95, -0.98, 26.35], [-9.98, -0.98, 24.7], [-7.95, -0.98, 24.02], [-8.94, 0.07, 23.07], [-7.05, -4.08, 22.21], [-8.93, 0.11, 21.33], [-7.94, -0.93, 20.44], [-7.87, 1.13, 19.67], [-1.64, 5.24, 31.24], [-9.98, -0.98, 30.69], [-10.96, 0.06, 29.72], [-11.03, -2.02, 28.81], [-10.96, 0.06, 27.98], [-9.98, -0.98, 27.03], [-10.06, -3.06, 26.35], [-1.71, 3.17, 24.7], [-10.05, -3.05, 24.01], [-11.03, -2.02, 23.07], [-10.96, 0.07, 22.19], [-11.03, -2.02, 21.32], [-10.05, -3.03, 20.38], [-9.98, -0.88, 19.75], [-3.74, 3.17, 31.24], [-1.71, 3.17, 30.69], [-2.69, 4.21, 29.72], [-2.76, 2.13, 28.81], [-2.69, 4.21, 27.98], [-1.71, 3.17, 27.03], [-1.78, 1.09, 26.35], [-3.81, 1.09, 24.7], [-1.77, 1.09, 24.02], [-2.76, 2.13, 23.09], [-2.69, 4.2, 22.22], [-2.76, 2.11, 21.37], [-1.78, 1.06, 20.45], [-1.74, 3.12, 19.75]], "relaxed_positions_A": [[-3.02, 2.71, 7.16], [-1.38, 1.14, 7.35], [-2.98, -0.51, 7.33], [-5.32, 0.24, 7.34], [-2.57, 4.87, 7.6], [-5.01, -2.79, 7.73], [-4.67, 3.71, 8.47], [-3.71, 1.23, 8.79], [-1.45, 1.58, 9.53], [-5.86, 0.02, 9.7], [-2.97, 4.47, 9.85], [-3.6, -0.77, 9.88], [-5.0, -2.51, 10.1], [-5.11, 2.19, 10.24], [-2.88, 2.49, 11.02], [-1.91, 0.01, 11.25], [-5.76, 0.31, 11.98], [-4.05, -1.22, 12.19], [-1.18, 3.25, 12.33], [-3.62, 4.25, 12.39], [-5.03, 2.49, 12.54], [-3.32, 0.96, 12.75], [-1.09, 1.25, 13.43], [-1.89, 5.01, 13.72], [-3.99, -0.92, 14.54], [-4.09, 3.8, 14.63], [-5.49, 2.01, 14.9], [-1.84, 3.02, 14.82], [-3.23, 1.28, 14.99], [-1.45, -0.22, 15.2], [-5.33, 0.08, 16.06], [-4.37, -2.52, 16.27], [-3.95, 4.31, 16.84], [-2.07, 2.74, 17.14], [-3.53, 0.99, 17.23], [-5.76, 0.96, 18.29], [-1.44, 0.11, 17.5], [-1.57, 4.93, 18.12], [-3.87, -1.04, 18.21], [-4.12, 2.88, 18.42], [-7.3, -3.52, 7.16], [-7.48, 1.14, 7.35], [-9.07, -0.51, 7.33], [-11.41, 0.24, 7.34], [-6.85, -1.36, 7.6], [-11.11, -2.79, 7.73], [-8.95, -2.52, 8.47], [-9.81, 1.23, 8.79], [-7.55, 1.58, 9.53], [-11.95, 0.02, 9.7], [-7.25, -1.76, 9.85], [-9.7, -0.77, 9.88], [-11.1, -2.51, 10.1], [-9.39, -4.03, 10.24], [-7.16, -3.74, 11.02], [-8.01, 0.01, 11.25], [-10.04, -5.92, 11.98], [-10.15, -1.22, 12.19], [-5.46, -2.98, 12.33], [-7.9, -1.98, 12.39], [-9.31, -3.74, 12.54], [-9.42, 0.96, 12.75], [-7.17, 1.25, 13.49], [-6.19, -1.23, 13.78], [-9.95, -0.9, 14.43], [-8.28, -2.5, 14.64], [-9.71, -4.27, 14.75], [-6.05, -3.24, 14.93], [-9.29, 1.23, 15.07], [-7.56, -0.36, 15.4], [-11.36, -0.01, 16.0], [-10.48, -2.4, 16.01], [-8.2, -2.81, 16.89], [-7.47, 1.54, 16.92], [-9.52, -0.67, 17.37], [-10.36, -4.52, 17.13], [-7.24, -0.87, 17.66], [-5.86, -2.76, 18.14], [-10.05, -2.8, 18.36], [-8.13, -4.8, 17.98], [-5.87, 1.1, 31.33], [-3.83, 1.1, 30.78], [-4.81, 2.14, 29.8], [-4.88, 0.07, 28.9], [-4.81, 2.14, 28.06], [-3.83, 1.1, 27.12], [-3.91, -0.97, 26.43], [-5.94, -0.97, 24.79], [-3.9, -0.97, 24.11], [-4.88, 0.06, 23.17], [-4.82, 2.13, 22.3], [-4.88, 0.05, 21.44], [-3.89, -1.0, 20.49], [-3.8, 1.03, 19.85], [-7.97, -0.97, 31.33], [-5.94, -0.97, 30.78], [-6.92, 0.07, 29.8], [-6.99, -2.01, 28.9], [-6.92, 0.07, 28.06], [-5.94, -0.97, 27.12], [-6.01, -3.05, 26.43], [-8.04, -3.05, 24.79], [-6.01, -3.05, 24.1], [-7.0, -2.01, 23.16], [-6.92, 0.07, 22.29], [-7.0, -2.0, 21.42], [-6.03, -3.06, 20.49], [-5.92, -0.97, 19.88], [-10.08, -3.05, 31.33], [-8.04, -3.05, 30.78], [-9.02, -2.01, 29.8], [-9.09, -4.08, 28.9], [-9.02, -2.01, 28.06], [-8.04, -3.05, 27.12], [-9.93, 1.11, 26.43], [-10.15, -5.12, 24.79], [-9.93, 1.11, 24.09], [-9.09, -4.07, 23.13], [-9.02, -1.99, 22.28], [-9.09, -4.06, 21.36], [-9.93, 1.18, 20.41], [-8.01, -2.94, 19.74], [-1.8, 1.1, 31.33], [-10.15, -5.12, 30.78], [-0.75, 2.14, 29.8], [-0.82, 0.07, 28.9], [-0.75, 2.14, 28.06], [-10.15, -5.12, 27.12], [-1.66, 5.26, 26.43], [-1.87, -0.97, 24.79], [-1.65, 5.26, 24.1], [-0.81, 0.07, 23.15], [-0.74, 2.14, 22.28], [-0.81, 0.05, 21.4], [-1.66, 5.24, 20.46], [-10.18, -5.15, 19.71], [-3.91, -0.97, 31.33], [-1.87, -0.97, 30.78], [-2.85, 0.07, 29.8], [-4.74, 4.22, 28.9], [-2.85, 0.07, 28.06], [-1.87, -0.97, 27.12], [-3.76, 3.18, 26.43], [-5.79, 3.18, 24.79], [-3.76, 3.18, 24.11], [-4.74, 4.21, 23.16], [-2.84, 0.06, 22.31], [-4.74, 4.21, 21.43], [-3.77, 3.16, 20.51], [-1.86, -1.01, 19.78], [-6.01, -3.05, 31.33], [-5.79, 3.18, 30.78], [-4.96, -2.01, 29.8], [-6.85, 2.14, 28.9], [-4.96, -2.01, 28.06], [-5.79, 3.18, 27.12], [-5.87, 1.11, 26.43], [-7.9, 1.11, 24.79], [-5.87, 1.1, 24.11], [-6.85, 2.14, 23.16], [-4.96, -2.02, 22.31], [-6.87, 2.12, 21.42], [-5.86, 1.09, 20.51], [-5.84, 3.17, 19.88], [-9.93, 1.1, 31.33], [-7.9, 1.1, 30.78], [-7.06, -4.08, 29.8], [-8.95, 0.07, 28.9], [-7.06, -4.08, 28.06], [-7.9, 1.1, 27.12], [-7.97, -0.97, 26.43], [-10.0, -0.97, 24.79], [-7.97, -0.97, 24.1], [-8.95, 0.08, 23.14], [-7.07, -4.07, 22.28], [-8.95, 0.12, 21.4], [-7.97, -0.93, 20.5], [-7.89, 1.13, 19.71], [-1.66, 5.26, 31.33], [-10.0, -0.97, 30.78], [-10.98, 0.07, 29.8], [-11.05, -2.01, 28.9], [-10.98, 0.07, 28.06], [-10.0, -0.97, 27.12], [-10.07, -3.05, 26.43], [-1.73, 3.18, 24.79], [-10.07, -3.04, 24.09], [-11.05, -2.0, 23.14], [-10.98, 0.08, 22.27], [-11.06, -2.01, 21.39], [-10.07, -3.02, 20.43], [-10.02, -0.86, 19.83], [-3.76, 3.18, 31.33], [-1.73, 3.18, 30.78], [-2.71, 4.22, 29.8], [-2.78, 2.14, 28.9], [-2.71, 4.22, 28.06], [-1.73, 3.18, 27.12], [-1.8, 1.11, 26.43], [-3.83, 1.11, 24.79], [-1.8, 1.1, 24.1], [-2.78, 2.14, 23.16], [-2.71, 4.22, 22.29], [-2.78, 2.12, 21.43], [-1.79, 1.08, 20.51], [-1.77, 3.14, 19.83]], "largest_force_eV_per_A": 0.043}, "notes_on_the_results": {"warnings": ["The joined cell has rearranged, moving an atom of Ni in NiSi by 1.6 Å, and another search could end elsewhere."]}, "run_times": ["structure search with the learned potential PET-MAD and D3 (206 atoms): 341 s on 16 vCPUs (Intel Xeon).", "r²SCAN+rVV10 relaxation of a slab in our DFT code, 7 runs (80 to 206 atoms): 54 to 1,124 s each on 16 vCPUs (AMD EPYC, Intel Xeon).", "r²SCAN+rVV10 single point of a slab in our DFT code, 3 runs (206 atoms): 368 to 624 s each on 60 vCPUs (Intel Xeon).", "r²SCAN+rVV10 single point of a slab in our DFT code, 4 runs (80 to 126 atoms): 38 to 461 s each on 16 vCPUs (AMD EPYC, Intel Xeon)."]}